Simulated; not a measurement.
{"formula": "CaCuAs", "space_group": "P6_3/mmc", "property": "point defect", "of": {"defect": "C on As's site"}, "method": {"name": "r²SCAN supercell at one k-point, searched from several starting structures in PBEsol, corrected for its size, and set against HSE06's band edges", "program": "VASP 6.6.1, with our DFT code for the band edges and the permittivity, and pydefect 0.10.1 for the correction", "known_error": "Twenty-four acceptors' levels were 0.26 eV from measured ones on average, and mostly too deep; formation energies were 0.5 eV off for Schottky and Frenkel pairs, nearly all in halides, and a like calculation of neutral oxygen vacancies was 0.8 eV off."}, "notes": ["Charges from +1 to −1 were calculated, in a supercell of 48 atoms whose images lie 10.7 Å apart. There, at one mean-value k-point, away from Γ, VASP relaxed eight defect structures with PBEsol, and then, with r²SCAN, the best at each charge that the defect held. A relaxation stops, often at its first step in the second functional, once it is predicted to gain under 4 meV more in the first or 8 meV in the second, and that gain is counted. One that runs out of steps may have up to 50 meV left. The size correction (after Kumagai and Oba) uses a static permittivity of 20 to 22 by axis."], "caution": "Some of these results are doubtful; see the notes after them.", "structure": {"cell": {"a": 4.158, "c": 7.945}, "sites": [["Ca", "2a", 0, 0, 0], ["Cu", "2c", "1/3", "2/3", 0.25], ["As", "2d", "1/3", "2/3", 0.75]], "relaxed_in": "r²SCAN", "starting_structure": "a calculated one from the Materials Project"}, "values": {"host_band_gap_eV": 0.52, "stable_charges": [0, -1], "transition_levels": [{"charges": "0/-1", "above_valence_band_eV": 0.01, "below_conduction_band_eV": 0.51, "kind": "shallow acceptor"}], "formation_energy_with_fermi_level_at_valence_band_top_eV": {"0": 2.29, "-1": 2.29}, "formation_energy_with_fermi_level_in_mid_gap_eV": 2.03, "growth_for_these_energies": {"favours_the_defect": "most", "chemical_potentials_from_elements_at_0_K_eV": {"C": 0.0, "As": -1.64}, "in_equilibrium_with": ["elemental C", "elemental Cu", "solid Ca₃As₂ from our own calculations"]}}, "ground_state": {"method": "r²SCAN", "program": "our DFT code", "energy_above_hull_meV_per_atom": 0, "magnetic_order": "none"}, "notes_on_the_results": {"notes": ["Aligned by the mean electrostatic potential, HSE06's valence-band top lies 0.27 eV below r²SCAN's, and its conduction-band bottom 0.12 eV above r²SCAN's, whose gap is 0.13 eV with the supercell's settings. Unless it is said below, a deep level stays put while those edges move, so its depth changes by that edge's shift.", "The level (0/−1) is shallow: no deeper state of its hole was found by a search that began in PBEsol, and a hydrogen-like model with a calculated band mass of 0.2 free-electron masses binds it by under 0.01 eV.", "At a charge of −1, it has 3 Cu at 2.00 Å and 6 Ca at 3.01 to 3.07 Å, where As had 3 Cu at 2.40 Å and 6 Ca at 3.12 Å.", "With so narrow a gap in r²SCAN the bands are far from parabolic, so the band mass is rough, and so is a shallow level's depth. Only the nearest neighbours are listed, so longer bonds may be left out.", "The remaining notes are on the crystal's structure and ground state.", "In r²SCAN, a gap as narrow as this crystal's is often half the real one, or less."]}, "run_times": {"this_property": ["Our DFT code, r²SCAN single point (6 atoms, 108 k-points): 4 s on 4 vCPUs (AMD EPYC).", "Our DFT code, HSE06 single point with band energies (6 atoms, 196 k-points, bands at 2 k-points): 40 s on 16 vCPUs (AMD EPYC).", "Our DFT code, r²SCAN single point with band energies (6 atoms, 196 k-points, bands at 4 k-points): 6 s on 4 vCPUs (AMD EPYC).", "Our DFT code, r²SCAN DFPT Γ-point phonons, permittivity and Born charges with their ground state (6 atoms, 256 k-points, further k-points of its own for the field's response): 41 s on 16 vCPUs (AMD EPYC).", "pydefect, finite-size charge corrections, 7 runs: 2 to 4 s each on 4 vCPUs, summing to 21 s.", "Its runs, timed or not, include those on the perfect crystal, and any on an element, but not those behind its hull of competing phases."]}}